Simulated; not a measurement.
{"formula": "LaNiPdAl", "space_group": "R3m", "property": "Bader charges", "method": {"name": "r²SCAN, with Bader's analysis of the density", "program": "our DFT code", "known_error": "In our tests on over 100 crystals, our DFT code's and VASP's mean charges of an element differed by 0.01 e in the median, and by about 0.3 e at most, in perchlorates, where our DFT code's match a calculation with all the electrons."}, "notes": ["A Bader charge is not an oxidation state: in a salt it's usually smaller, and in an alloy it also counts how the atoms share the space.", "Our own script averages the atoms' charges, and gives any maximum of the density on a bond between two like atoms of a non-metal or metalloid to those atoms.", "Electrons between the atoms, as in an electride, count as an atom's unless the density has a maximum there."], "values": {"mean_charges_e": {"La": 1.47, "Ni": -1.2, "Pd": -1.66, "Al": 1.38}, "mean_basin_volumes_Å3": {"La": 22.8, "Ni": 20.3, "Pd": 25.1, "Al": 10.7}}, "structure": {"cell": {"a": 4.282, "c": 14.912}, "sites": [["La", "3a", 0, 0, 0], ["Ni", "3a", 0, 0, 0.2012], ["Pd", "3a", 0, 0, 0.7969], ["Al", "3a", 0, 0, 0.5067]], "relaxed_in": "r²SCAN", "starting_structure": "a calculated one from the Alexandria database"}, "ground_state": {"method": "r²SCAN", "program": "our DFT code", "energy_above_hull_meV_per_atom": 81, "magnetic_order": "none"}, "run_times": {"this_property": ["Our DFT code, r²SCAN single point with Bader charges (4 atoms, 3,125 k-points): 63 s on 4 vCPUs (Intel Xeon)."]}}